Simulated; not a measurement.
{"formula": "Pr3Ru2Ge2", "space_group": "Pbcm", "property": "Bader charges", "method": {"name": "r²SCAN, with Bader's analysis of the density", "program": "our DFT code", "known_error": "In our tests on ten compounds of lanthanides with 4f in the core, our DFT code's charge on the lanthanide was 0.03 to 0.08 e higher than VASP's, and no other element's differed by more."}, "notes": ["Sites are numbered by element in the order of the structure's list, and are given only where an element's atoms differ by 0.05 e or more.", "A Bader charge is not an oxidation state: in a salt it's usually smaller, and in an alloy it also counts how the atoms share the space.", "Our own script averages the atoms' charges, and gives any maximum of the density on a bond between two like atoms of a non-metal or metalloid to those atoms.", "Electrons between the atoms, as in an electride, count as an atom's unless the density has a maximum there.", "The remaining notes are on the crystal's structure and ground state.", "Pr is calculated as trivalent, with its 4f electrons held in the core, so their moment and levels are left out. Its PAW file is pslibrary's, regenerated with an added f projector that was set by agreement with VASP."], "structure": {"cell": {"a": 5.781, "b": 7.989, "c": 13.723}, "sites": [["Pr", "4d", 0.1286, 0.2378, 0.25], ["Pr", "8e", 0.3494, 0.5968, 0.0985], ["Ru", "8e", 0.1465, 0.5298, 0.5894], ["Ge", "4c", 0.1108, 0.25, 0], ["Ge", "4d", 0.3597, 0.8896, 0.25]], "relaxed_in": "r²SCAN", "starting_structure": "a calculated one from the Materials Project"}, "values": {"mean_charges_e": {"Pr": 1.34, "Ru": -1.08, "Ge": -0.92}, "charges_of_unlike_sites_e": {"Ge1": -0.57, "Ge2": -1.27}, "mean_basin_volumes_Å3": {"Pr": 21.8, "Ru": 22.8, "Ge": 23.7}}, "ground_state": {"method": "r²SCAN", "program": "our DFT code", "energy_above_hull_meV_per_atom": 11, "magnetic_order_without_4f_moments": "none"}, "run_times": {"this_property": ["Our DFT code, r²SCAN single point with Bader charges (28 atoms, 140 k-points): 53 s on 16 vCPUs (AMD EPYC)."]}}